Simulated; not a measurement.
{"formula": "LaRhSb2", "space_group": "P4/nmm", "property": "orbital make-up of the electronic states", "method": {"name": "r²SCAN+rVV10, with Löwdin's projections of the states", "program": "our DFT code", "known_error": "In our tests on 61 crystals, our DFT code and VASP agreed within 0.05 eV on a centre and 1 point on a share nine times in ten, but another choice of orbitals often changes a share by 10 to 60% of itself, and typically moves a centre by 0.1 eV, or by 0.3 for an early metal's d and 0.7 for a metal's p."}, "notes": ["Our DFT code projects the states on free atoms' orbitals, made orthogonal by Löwdin's method, and our own script averages over energy, so counts and shares are approximate.", "A shell's centre is the mean energy of the middle 80% of its filled states, over all its element's atoms, and its marks are the means around their 10% and 90% points. Its count includes its share of the bonds, so a formally empty shell has one too.", "Energies are from the Fermi level, and states are counted down to −12 eV, or −17 for La 5d, Sb 5s and Sb 5p. A shell may have gaps between its marks, so its centre is a mean and needn't be a level. Weight in a distant band can pull a mark far out, and the centre too.", "Densities of states are of both spins, and are converged to about 5%, except beside narrow peaks and in dips. Those at the Fermi level are averaged over about 0.1 eV, so beside a steep edge they take in its tail.", "The rest of the states lies in shells that aren't named, such as most elements' outer s, or in no orbital, as between the atoms. Most metals' empty p shells aren't projected on, so their neighbours' counts and shares take in part of that weight.", "The d shell of La is wide enough to take in part of the neighbours' states, so its weight in the filled states and at the Fermi level can be too high.", "The f shell of La is empty in the free atom, so its count is mixed in from other states, and its weight in the filled states and at the Fermi level depends much on the projection.", "These states are calculated without spin–orbit coupling, which would split Sb 5p.", "The remaining notes are on the crystal's structure and ground state.", "The magnetic orders were compared without spin–orbit coupling, which is strong on Rh, and can change which is lowest."], "caution": "The crystal's structure or ground state is in some doubt; see the notes after the results.", "structure": {"origin_choice": 2, "cell": {"a": 4.405, "c": 10.318}, "sites": [["La", "2c", 0.25, 0.25, 0.2519], ["Rh", "2a", 0.75, 0.25, 0], ["Sb", "2b", 0.75, 0.25, 0.5], ["Sb", "2c", 0.25, 0.25, 0.8603]], "relaxed_in": "r²SCAN+rVV10", "starting_structure": "a calculated one from the Alexandria database"}, "values": {"filled_shells": {"La 5d": {"electrons_per_atom": 2.2, "centre_eV": -2.7, "lower_mark_eV": null, "upper_mark_eV": -0.5}, "La 4f": {"electrons_per_atom": 0.2, "centre_eV": -1.84, "lower_mark_eV": -5.2, "upper_mark_eV": -0.2}, "Rh 4d": {"electrons_per_atom": 8.4, "centre_eV": -2.83, "lower_mark_eV": -4.7, "upper_mark_eV": -1.2}, "Sb 5s": {"electrons_per_atom": 1.6, "centre_eV": -9.67, "lower_mark_eV": -10.9, "upper_mark_eV": -5.2}, "Sb 5p": {"electrons_per_atom": 3.3, "centre_eV": -3.16, "lower_mark_eV": -5.4, "upper_mark_eV": -1.0}}, "states_at_the_fermi_level_per_eV_per_atom": 0.6, "mean_states_per_eV_per_atom_in_ranges_from_the_fermi_level": {"−1.5 to 0 eV": 0.52, "−0.3 to 0 eV": 0.46, "0 to 0.3 eV": 0.76, "0 to 1.5 eV": 0.5}, "shares_at_the_fermi_level_percent": {"Rh 4d": 32, "Sb 5p": 29, "La 5d": 26, "La 4f": 4, "Sb 5s": 3, "the rest": 5}, "states_at_the_fermi_level_per_eV_per_atom_of_its_element": {"La 5d": 0.64, "La 4f": 0.11, "Rh 4d": 0.78, "Sb 5s": 0.035, "Sb 5p": 0.35}}, "ground_state": {"method": "r²SCAN+rVV10", "program": "our DFT code", "energy_above_hull_meV_per_atom": 77, "magnetic_order": "ferromagnetic", "kind_of_order_is_decided_in_this_method": false}, "notes_on_the_results": {"notes": ["Part of La 5d lies far down, among the s bands, which pull its lower mark down to −8.1 eV, so that isn't given as a value.", "Within 1.5 eV of the Fermi level the density of states, per eV and atom and averaged over about 0.1 eV, is highest (0.85) at +0.50 eV. It stays above half of that from −0.23 to +0.72 eV. Within 1.5 eV of the Fermi level it is lowest (0.21) at +1.15 eV.", "The remaining notes are on the crystal's structure and ground state.", "The magnetic order is undecided, since the lowest states are too close to rank with confidence. DFT often gives a metal weak moments that the real one lacks, so this one's may not be real."]}, "run_times": {"this_property": ["Our DFT code, r²SCAN+rVV10 single point with density of states (8 atoms, 256 k-points, 1,575-point k-mesh for the density of states, spin-polarised): 37 s on 16 vCPUs (AMD EPYC)."]}}